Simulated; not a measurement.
{"formula": "Pb2(BO3)F", "space_group": "P6_3/m", "property": "relaxed structure and formation energy", "method": {"name": "r²SCAN", "program": "dft", "known_error": "On oxides and halides in our tests, it missed measured formation enthalpies by 0.07 eV per atom and volumes by 1% on average. Its competing phases and elements may have used any of our builds. Put on one zero, their energies agreed within 0.13 meV per atom in nine of ten, but about one magnetic run in fifty ended in another state."}, "notes": ["A learned potential took the relaxation's first steps, and DFT finished it. No distortion of lower symmetry was looked for, except any that an order of spins or orbitals brings, so the crystal may be unstable against one.", "The values with spin–orbit coupling rest on a further run, with no atom moved. All the others leave it out. In our tests on four compounds of Pb, formation energies lay 0.12 eV per atom below measured enthalpies on average without the coupling, and 0.03 below with it.", "The hull is built from a list of measured and predicted phases of these elements, in the same method. Most of those were relaxed by a learned potential and then loosely by DFT, which in a few left the potential's cell as it was.", "Without spin–orbit coupling, which lowers free atoms of Tl, Pb, Bi and Po, the cohesive energy is too high.", "A label such as O1 counts that element's sites, in the structure's order.", "The formation energy is relative to fcc Pb, α-rhombohedral B, O₂ molecules and F₂ molecules.", "Our list of phases has no other structure of this formula, so none was compared.", "The gap in r²SCAN is typically 20 to 30% too narrow, by our tests.", "With spin–orbit coupling a gap in r²SCAN is usually too narrow, so it needn't be nearer the real one than the gap without."], "caution": "Some of these results are doubtful; see the notes after them.", "structure": {"cell": {"a": 7.292, "c": 14.668}, "sites": [["Pb", "12i", 0.0118, 0.3252, 0.1065], ["B", "6h", 0.0071, 0.6414, 0.25], ["O", "6h", 0.0014, 0.4489, 0.25], ["O", "12i", 0.0072, 0.7318, 0.1674], ["F", "2b", 0, 0, 0], ["F", "4f", "1/3", "2/3", 0.0705]], "relaxed_in": "r²SCAN", "before_relaxation": {"source": "a measured one from the Crystallography Open Database", "space_group": "P6_3/m", "cell": {"a": 7.246, "c": 14.552}, "sites": [["Pb", "12i", 0.0092, 0.3255, 0.1057], ["B", "6h", 0.0091, 0.6419, 0.25], ["O", "6h", 0.0014, 0.448, 0.25], ["O", "12i", 0.0105, 0.7353, 0.1667], ["F", "2b", 0, 0, 0], ["F", "4f", "1/3", "2/3", 0.0624]]}}, "values": {"formation_energy_eV_per_atom": -2.055, "energy_above_hull_meV_per_atom": 0, "cohesive_energy_eV_per_atom": 5.09, "band_gap_eV": 3.78, "gap_is_direct": true, "least_direct_gap_eV": 3.78, "density_g_per_cm3": 7.26, "volume_Å3_per_atom": 16.08, "magnetic_order": "none", "formation_energy_with_spin_orbit_eV_per_atom": -1.968, "band_gap_with_spin_orbit_eV": 3.55, "least_direct_gap_with_spin_orbit_eV": 3.55, "dimensions_of_bonding": 3, "is_polar": false, "nearest_neighbours_Å": {"B–O": 1.38, "Pb–O": 2.26, "Pb–F": 2.48}, "neighbours": {"Pb": "3 O (1 at 2.26, 1 at 2.31 and 1 at 2.45 Å) and 2 F at 2.48 and 2.80 Å", "B": "3 O at 1.38 Å", "O1": "1 B at 1.38 Å and 2 Pb at 2.31 Å", "O2": "1 B at 1.38 Å and 2 Pb at 2.26 and 2.45 Å", "F1": "6 Pb at 2.80 Å", "F2": "3 Pb at 2.48 Å"}, "shortest_distances_of_other_pairs_Å": {"Pb–B": 3.13, "Pb–Pb": 3.9}, "lowest_mixture_of_other_formulas": [{"formula": "Pb2B2O5", "space_group": "P1", "share_of_atoms": 0.643, "formation_energy_eV_per_atom": -2.056, "structure_is_from": "the Materials Project"}, {"formula": "Pb2OF2", "space_group": "P4_2/nmc", "share_of_atoms": 0.357, "formation_energy_eV_per_atom": -2.046, "structure_is_from": "the Materials Project"}], "energy_above_that_mixture_meV_per_atom": -2}, "measured": ["Measured at an unlisted temperature: a = 7.246 Å and c = 14.552 Å (Zhao et al., Journal of Solid State Chemistry, 2011; COD 1563108). The relaxed volume is 2.1% larger. In the measured cell, the relaxed fractional coordinates put every atom within 0.12 Å of its measured place.", "Measured: volume 15.75 Å³/atom (296 K, diffraction)."], "notes_on_the_results": {"notes": ["Through its 3 O and 2 F, Pb shares edges with 2 Pb, and corners with 6 Pb (Pb–F/O–Pb 88 to 180°) and 3 B. Through its 3 O, B shares corners with 6 Pb.", "The relaxed crystal is itself among the listed phases, one from the Materials Project, and the Materials Project or the COD lists a sample in its space group.", "No moments survive from a start with parallel spins.", "The band gap is direct, at Γ.", "Its band edges weren't searched for again with spin–orbit coupling, so its gap with that may be too wide."]}, "run_times": {"relaxation_and_ground_state": ["The learned potential PET-MAD, first guess at the structure, which DFT may not use (42 atoms): 15 s on 4 vCPUs (AMD EPYC).", "r²SCAN single point (42 atoms, 32 k-points, spin-polarised): 17 s on 16 vCPUs (AMD EPYC).", "r²SCAN single point (42 atoms, 18 k-points): 22 s on 4 vCPUs (AMD EPYC).", "r²SCAN relaxation, 2 runs (42 atoms): 16 s (75 k-points, 2 steps) and 29 s (32 k-points, 9 steps) on 16 vCPUs (AMD EPYC).", "r²SCAN single point with band energies, 2 runs (42 atoms, 32 k-points): 13 s (bands at 10 k-points) and 21 s (bands at 30 k-points) on 16 vCPUs (AMD EPYC).", "r²SCAN+SOC single point with band energies (42 atoms, 18 k-points, bands at 7 k-points): 29 s on 16 vCPUs (AMD EPYC).", "Together these used 36 vCPU-minutes."]}}